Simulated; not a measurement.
{"formula": "SrLa3Mn4O12", "space_group": "Im-3m", "property": "orbital make-up of the electronic states", "method": {"name": "r²SCAN+U (U = 1.7 eV on Mn), with Löwdin's projections of the states", "program": "our DFT code", "known_error": "In our tests on eleven compounds of Cr to Ni, VASP's U, which acts on other orbitals than our DFT code's, gave the d states 1 to 9 points more of the valence edge, in one made the lowest empty state another band's, and moved the d states' centre up by up to 0.4 eV and the anion's p down by up to 0.6 in the five where those were compared, while another choice of orbitals often changes a share by 10 to 60% of itself."}, "notes": ["Our DFT code projects the states on free atoms' orbitals, made orthogonal by Löwdin's method, and our own script averages over energy, so counts and shares are approximate.", "A shell's centre is the mean energy of the middle 80% of its filled states, over all its element's atoms, and its marks are the means around their 10% and 90% points. Its count includes its share of the bonds, so a formally empty shell has one too.", "What a shell has below the lowest energy that is counted, as in the 2s bands of N, O and F, is left out, so its count can be short.", "Energies are from the Fermi level, and states are counted down to −12 eV. A shell may have gaps between its marks, so its centre is a mean and needn't be a level. Weight in a distant band can pull a mark far out, and the centre too.", "The U lowers the filled states of the shell that it acts on and raises the empty ones, so these figures depend on its size.", "Densities of states are of both spins, and are converged to about 5%, except beside narrow peaks and in dips. Those at the Fermi level are averaged over about 0.1 eV, so beside a steep edge they take in its tail.", "The rest of the states lies in shells that aren't named, such as most elements' outer s, or in no orbital, as between the atoms. Most metals' empty p shells aren't projected on, so their neighbours' counts and shares take in part of that weight.", "The empty d shell of Sr is projected on for the shares, and not for the counts.", "The d shells of Sr and La are wide enough to take in part of the neighbours' states, so their weight in the filled states and at the Fermi level can be too high.", "The f shell of La is empty in the free atom, so its count is mixed in from other states, and its weight in the filled states and at the Fermi level depends much on the projection.", "The remaining notes are on the crystal's structure and ground state.", "r²SCAN+U can choose the wrong magnetic order, or give one to a crystal that really has none."], "caution": "The crystal's structure or ground state is in some doubt; see the notes after the results.", "values": {"filled_shells": {"La 5d": {"electrons_per_atom": 1.1, "centre_eV": -4.48, "lower_mark_eV": -6.5, "upper_mark_eV": -2.5}, "La 4f": {"electrons_per_atom": 0.2, "centre_eV": -3.49, "lower_mark_eV": -6.0, "upper_mark_eV": -2.2}, "Mn 3d": {"electrons_per_atom": 4.9, "centre_eV": -4.66, "lower_mark_eV": -6.8, "upper_mark_eV": -1.6}, "O 2p": {"electrons_per_atom": 5.0, "centre_eV": -4.21, "lower_mark_eV": -6.6, "upper_mark_eV": -2.3}}, "states_at_the_fermi_level_per_eV_per_atom": 0.077, "mean_states_per_eV_per_atom_in_ranges_from_the_fermi_level": {"−1.5 to 0 eV": 0.091, "−0.3 to 0 eV": 0.078, "0 to 0.3 eV": 0.076, "0 to 1.5 eV": 0.088}, "shares_at_the_fermi_level_percent": {"Mn 3d": 54, "O 2p": 38, "the rest": 7}, "states_at_the_fermi_level_per_eV_per_atom_of_its_element": {"Sr 4d": 0.002, "La 5d": 0.002, "La 4f": 0.001, "Mn 3d": 0.21, "O 2p": 0.049}}, "structure": {"cell": {"a": 7.768}, "sites": [["Sr", "2a", 0, 0, 0], ["La", "6b", 0, 0.5, 0.5], ["Mn", "8c", 0.25, 0.25, 0.25], ["O", "24h", 0, 0.2537, 0.2537]], "relaxed_in": "r²SCAN+U (U = 1.7 eV on Mn)", "starting_structure": "a calculated one from the Alexandria database"}, "ground_state": {"method": "r²SCAN+U", "program": "our DFT code", "energy_above_hull_meV_per_atom": 16, "magnetic_order": "ferromagnetic"}, "notes_on_the_results": {"notes": ["Within 1.5 eV of the Fermi level the density of states, per eV and atom and averaged over about 0.1 eV, is highest (0.13) at −0.85 eV. Within 1.5 eV of the Fermi level it is lowest (0.054) at the lower end of that range.", "The remaining notes are on the crystal's structure and ground state.", "The crystal lies 16 meV per atom above another structure of this formula, one from the Materials Project in space group R-3c.", "The Mn ions lie on a symmetry axis and, by a rough count from the net moment, may have their d level partly filled, and no run started from a Jahn–Teller distortion that alternates from ion to ion. So r²SCAN+U could have missed a gap that needs such a distortion, or an order of the orbitals or charges.", "The electrons with a U may settle in several states, and this is the lowest that a search found in this cell.", "The crystal comes out as a metal with its U, which suits insulators: a U favours moments, and an order of charges or orbitals that would open a gap can be missed."]}, "run_times": {"this_property": ["Our DFT code, r²SCAN+U single point with density of states, 2 runs (20 atoms, 7×7×7 k-mesh, 12×12×12 k-mesh for the density of states, spin-polarised): 60 to 76 s each on 16 vCPUs (Intel Xeon).", "Of these, the runs added for the analysis of the shells (methods run: r²SCAN+U) used 16 vCPU-minutes.", "Of these, the runs added for the analysis of the Fermi level (methods run: r²SCAN+U) used 20 vCPU-minutes.", "A calculation may also rest on runs that weren't added for it."]}}